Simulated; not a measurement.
{"formula": "Ag3Bi", "space_group": "P6_3/mmc", "property": "relaxed structure and formation energy", "method": {"name": "r²SCAN", "program": "our DFT code", "known_error": "On compounds other than oxides and halides in our tests, it missed measured formation enthalpies by 0.06 eV per atom and volumes by 1.6% on average. Its competing phases and elements may have used any of our builds. Put on one zero, their energies agreed within 0.13 meV per atom in nine of ten, but about one magnetic run in fifty ended in another state."}, "notes": ["A learned potential took the relaxation's first steps, and DFT finished it. No distortion of lower symmetry was looked for, except any that an order of spins or orbitals brings, so the crystal may be unstable against one.", "The values with spin–orbit coupling rest on a further run, with no atom moved. All the others leave it out. In our tests on six compounds, our DFT code and VASP differed by 0.01 eV per atom on average in the coupling's effect on the formation energy.", "The hull is built from a list of measured and predicted phases of these elements, in the same method. Most of those were relaxed by a learned potential and then loosely by DFT, which in a few left the potential's cell as it was.", "In our tests the cohesive energies of 22 transition metals missed by 0.4 eV per atom on average, and a compound carries its elements' errors in proportion.", "Without spin–orbit coupling, which lowers free atoms of Tl, Pb, Bi and Po, the cohesive energy is too high.", "The states at the Fermi level are averaged over about 0.1 eV.", "The formation energy is relative to fcc Ag and rhombohedral Bi."], "structure": {"cell": {"a": 6.264, "c": 4.835}, "sites": [["Ag", "6h", 0.8447, 0.6894, 0.25], ["Bi", "2c", "1/3", "2/3", 0.25]], "relaxed_in": "r²SCAN", "before_relaxation": {"source": "a calculated one from the Alexandria database", "space_group": "P6_3/mmc", "cell": {"a": 6.276, "c": 4.945}, "sites": [["Ag", "6h", 0.8427, 0.6854, 0.25], ["Bi", "2c", "1/3", "2/3", 0.25]]}}, "values": {"formation_energy_eV_per_atom": 0.081, "energy_above_hull_meV_per_atom": 81, "cohesive_energy_eV_per_atom": 2.64, "band_gap_eV": 0.0, "states_at_fermi_level_per_eV_per_atom": 0.27, "unenhanced_sommerfeld_coefficient_mJ_per_K2_per_mol_of_atoms": 0.64, "density_g_per_cm3": 10.76, "volume_Å3_per_atom": 20.54, "magnetic_order": "none", "formation_energy_with_spin_orbit_eV_per_atom": 0.096, "band_gap_with_spin_orbit_eV": 0.0, "states_at_fermi_level_with_spin_orbit_per_eV_per_atom": 0.28, "dimensions_of_bonding": 3, "is_polar": false, "nearest_neighbours_Å": {"Ag–Ag": 2.92, "Ag–Bi": 3.09}, "neighbours": {"Ag": "8 Ag (2 at 2.92, 4 at 2.95 and 2 at 3.35 Å) and 4 Bi (2 at 3.09 and 2 at 3.13 Å) [anticuboctahedron]", "Bi": "12 Ag (6 at 3.09 and 6 at 3.13 Å) [anticuboctahedron]"}, "lowest_mixture_of_other_formulas": [{"formula": "Ag", "share_of_atoms": 0.75}, {"formula": "Bi", "share_of_atoms": 0.25}], "energy_above_that_mixture_meV_per_atom": 81}, "notes_on_the_results": {"notes": ["Another structure of this formula, one built by analogy with a form of Ag₃Sb, in space group Pmmn, lies 2 meV per atom below the crystal, which counts as a tie, and has nearly the same volume.", "No lower state came from starting with parallel spins."]}, "run_times": {"relaxation_and_ground_state": ["The learned potential PET-MAD, first guess at the structure, which DFT may not use (8 atoms): 11 s on 4 vCPUs (AMD EPYC).", "Our DFT code, r²SCAN single point, 5 runs (8 atoms): from 5 s (288 k-points, light settings) to 11 s (704 k-points) on 4 vCPUs (AMD EPYC), summing to 44 s.", "Our DFT code, r²SCAN relaxation (8 atoms, 288 k-points, 8 steps): 17 s on 4 vCPUs (AMD EPYC).", "Our DFT code, r²SCAN relaxation (8 atoms, 704 k-points, 5 steps): 10 s on 16 vCPUs (AMD EPYC).", "Our DFT code, r²SCAN single point with band energies (8 atoms, 392 k-points, bands at 148 k-points): 9 s on 16 vCPUs (AMD EPYC).", "Our DFT code, r²SCAN single point with density of states (8 atoms, 150 k-points, 1,200-point k-mesh for the density of states): 16 s on 4 vCPUs (Intel Xeon).", "Our DFT code, r²SCAN+SOC single point with density of states (8 atoms, 150 k-points, 1,200-point k-mesh for the density of states): 20 s on 16 vCPUs (AMD EPYC).", "Together these used 16 vCPU-minutes."]}}